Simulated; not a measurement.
{"formula": "YRuPdSi2", "space_group": "I-4m2", "property": "plasma frequency and Fermi velocity", "method": {"name": "r²SCAN", "program": "The DFT code and BoltzTraP2 26.3.1", "known_error": "In our tests on 28 metals, its plasma frequencies missed the measured ones by 13% in the median and were mostly too high, most of all in the magnets Fe and FeSn, at 1.7 and 2.6 times the measured."}, "notes": ["BoltzTraP2 interpolated the bands from 264 irreducible k-points. The sums over the Fermi surface are at 300 K, without spin–orbit coupling. The plasma frequency is Drude's, unscreened. All electrons are taken to have one mean free path λ, which isn't calculated. Correlations that make electrons heavier are left out."], "structure": {"cell": {"a": 4.058, "c": 10.036}, "sites": [["Y", "2a", 0, 0, 0], ["Ru", "2c", 0, 0.5, 0.25], ["Pd", "2d", 0, 0.5, 0.75], ["Si", "4e", 0, 0, 0.3789]], "relaxed_in": "r²SCAN", "starting_structure": "a calculated one from the Open Quantum Materials Database"}, "values": {"plasma_frequency_eV": 4.21, "rms_fermi_velocity_1e5_m_per_s": 4.82, "resistivity_times_mean_free_path_1e-16_ohm_m2": 15.4, "lowest_plasma_frequency_eV": 3.69, "highest_plasma_frequency_eV": 5.08, "resistivity_times_mean_free_path_along_best_axis_1e-16_ohm_m2": 11.6, "resistivity_times_mean_free_path_along_worst_axis_1e-16_ohm_m2": 18.5}, "ground_state": {"method": "r²SCAN", "program": "dft", "energy_above_hull_meV_per_atom": 13, "magnetic_order": "none"}, "notes_on_the_results": {"notes": ["The plasma frequency is 3.69 eV in the ab plane and 5.08 along c, with a root mean square of 4.21. On their own k-mesh, these sums have 0.48 states per eV and atom at the Fermi level.", "The resistivity times λ is 18.5 × 10⁻¹⁶ Ω m² in the ab plane and 11.6 along c, with a harmonic mean of 15.4."]}, "run_times": {"this_property": ["r²SCAN single point with band energies, 3 runs (5 atoms, 512 k-points): from 12 s (bands at 89 k-points) to 33 s (bands at 320 k-points) on 4 vCPUs (Intel Xeon), summing to 75 s.", "BoltzTraP2, band interpolation and Boltzmann transport, 2 runs (5 atoms, 3 bands): 6 s (89 irreducible k-points) and 6 s (264 irreducible k-points) on 4 vCPUs (AMD EPYC).", "Together these used 5.8 vCPU-minutes."]}}